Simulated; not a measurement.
{"formula": "Ag2(NO3)Br", "space_group": "Pnma", "property": "point defect", "of": {"defect": "O vacancy", "site": ["O", "8d", 0.0719, 0.0363, 0.6178]}, "method": {"name": "HSE06 supercell at one k-point, with the atoms held where r²SCAN left them after a search in PBEsol, and corrected for its size", "program": "VASP 6.6.1, with our DFT code for the band gap and the permittivities, and pydefect 0.10.1 for the correction", "known_error": "Seven anion vacancies' levels were 0.5 eV from measured ones on average."}, "notes": ["VASP then ran HSE06 on one of the defect's structures and on the perfect cell, with the atoms held. Those are the states that were stable in r²SCAN or might become so, and the hybrid hasn't tested any other charge. The valence-band top is the perfect cell's highest level, moved by r²SCAN's step from its k-point to the true top, and the gap of 3.1 eV is HSE06's by our DFT code.", "The remaining notes are on the crystal's structure and ground state.", "r²SCAN puts Cu's and Ag's filled d levels too high, so such a compound's gap is typically 0.8 to 1.5 eV too narrow, and can close."], "caution": "Some of these results are doubtful; see the notes after them.", "values": {"host_band_gap_eV": 3.12, "stable_charges": [0], "further_charges_may_be_stable": true, "transition_levels": []}, "structure": {"cell": {"a": 6.734, "b": 5.08, "c": 13.001}, "sites": [["Ag", "4c", 0.1399, 0.25, 0.2486], ["Ag", "4c", 0.2599, 0.25, 0.9733], ["N", "4c", 0.1456, 0.25, 0.6489], ["Br", "4c", 0.3885, 0.25, 0.4105], ["O", "4c", 0.2882, 0.25, 0.7102], ["O", "8d", 0.0719, 0.0363, 0.6178]], "relaxed_in": "r²SCAN", "starting_structure": "a measured one from the Crystallography Open Database"}, "ground_state": {"method": "r²SCAN", "program": "our DFT code", "energy_above_hull_meV_per_atom": 0, "magnetic_order": "none"}, "notes_on_the_results": {"notes": ["By its imaginary polar vibration the perfect crystal would distort at 0 K, and these numbers are for the undistorted form.", "Charges from +4 to 0 were calculated, in a supercell of 112 atoms whose images lie 12.2 Å apart. There, at one mean-value k-point, away from Γ, VASP relaxed six defect structures with PBEsol, and then, with r²SCAN, the best at each charge that the defect held. A relaxation stops, often at its first step in the second functional, once it is predicted to gain under 4 meV more in the first or 8 meV in the second, and that gain is counted. One that runs out of steps may have up to 50 meV left. The size correction (after Kumagai and Oba) uses a static permittivity taken as 9.4 to 9.7 by axis. In our DFT code's perturbation theory with r²SCAN a polar vibration is imaginary, at 61i cm⁻¹, so the crystal has no static permittivity of its own, and that vibration is taken as real and very soft. Of two sites it is on the one that is lowest at a charge of +2, by 0.25 eV in PBEsol. Its other charges were started only there, and on another site its levels may differ.", "The defect is neutral at every Fermi level, with no level found in the gap. No positive state was found to be stable in the gap. No negative state was found to be stable in the gap.", "Counting from the valence-band top, the study from r²SCAN's energies, in the same gap, has no level in the gap.", "At a charge of 0, its nearest N (at first 1.26 Å away) moves about 0.5 Å inwards.", "At a charge of 0, HSE06 leaves a force of 1.0 eV/Å, net of any in the perfect cell, on an atom, so that state might gain up to some tenths of an eV by relaxing.", "No run was made at a negative charge, since the search stops where PBEsol shows no level of the defect's own for more electrons, so such a state isn't ruled out.", "HSE06 often makes so wide a gap too narrow, by a few tenths of an eV or, in the widest, by over 2 eV, so levels may lie further from one edge or both than is given, and one just inside the true gap may be missed."]}, "run_times": {"this_property": ["Our DFT code, r²SCAN single point (28 atoms, 24 k-points): 21 s on 4 vCPUs (AMD EPYC).", "Our DFT code, r²SCAN single point (28 atoms, 80 k-points): 11 s on 16 vCPUs (AMD EPYC).", "Our DFT code, HSE06 single point with band energies (28 atoms, 30 k-points, bands at 3 k-points): 4.2 min on 16 vCPUs (AMD EPYC).", "Our DFT code, r²SCAN single point with band energies (28 atoms, 64 k-points, bands at 4 k-points): 11 s on 16 vCPUs (AMD EPYC).", "Our DFT code, r²SCAN DFPT Γ-point phonons, permittivity and Born charges with their ground state (28 atoms, 32 k-points, further k-points of its own for the field's response): 2.0 min on 16 vCPUs (AMD EPYC).", "pydefect, finite-size charge corrections, 5 runs: 2 to 3 s each on 4 vCPUs (AMD EPYC), summing to 13 s.", "Its runs, timed or not, include those on the perfect crystal, and the semilocal search for the defect's structures."]}}